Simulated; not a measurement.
{"formula": "C6H4Cu2N2S2", "space_group": "Ama2", "property": "band gap under pressure", "method": {"name": "r²SCAN+rVV10, from cells of slightly less and more volume with the shape and atoms relaxed, at 0 K", "program": "dft", "known_error": "In our tests of r²SCAN on nine mostly stiff crystals without moments, the gap's dE/d ln V was on average 1.0 eV from the measured one and its dE/dP 7 meV per GPa, though a soft crystal's error per GPa can be many times that."}, "notes": ["The remaining notes are on the crystal's structure and ground state.", "r²SCAN+rVV10 puts Cu's and Ag's filled d levels too high, so such a compound's gap is typically 0.6 to 1.1 eV too narrow, and can close."], "caution": "Some of these results are doubtful; see the notes after them.", "structure": {"cell": {"a": 7.119, "b": 8.472, "c": 12.84}, "sites": [["Cu", "4a", 0, 0, 0], ["Cu", "4b", 0.25, 0.1374, 0.4354], ["C", "4a", 0, 0, 0.237], ["C", "4b", 0.25, 0.1219, 0.7639], ["C", "4b", 0.25, 0.1662, 0.6605], ["C", "4b", 0.25, 0.353, 0.207], ["C", "4b", 0.25, 0.4077, 0.1056], ["C", "4b", 0.25, 0.4616, 0.2884], ["N", "4a", 0, 0, 0.1456], ["N", "4b", 0.25, 0.0621, 0.5814], ["H", "4b", 0.25, 0.2115, 0.8241], ["H", "4b", 0.25, 0.2274, 0.222], ["H", "4b", 0.25, 0.2896, 0.6391], ["H", "4b", 0.25, 0.3257, 0.0405], ["S", "4a", 0, 0, 0.3645], ["S", "4b", 0.25, 0.4006, 0.4202]], "relaxed_in": "r²SCAN+rVV10", "starting_structure": "a measured one from the Crystallography Open Database"}, "values": {"gap_slope_with_pressure_meV_per_GPa": -75.3, "gap_slope_with_log_volume_eV": 2.83, "least_direct_gap_slope_with_log_volume_eV": 2.75, "hydrostatic_bulk_modulus_GPa": 37.6}, "ground_state": {"method": "r²SCAN+rVV10", "program": "dft", "energy_above_hull_meV_per_atom": 237, "band_gap_eV": 1.53, "magnetic_order": "none"}, "notes_on_the_results": {"notes": ["With 2% less and more volume (steps of 0.02 in ln V), and the shape and atoms relaxed, the pressure changes by +0.79 and −0.71 GPa, which is a bulk modulus of 37.6 GPa. Each 1% of volume changes a by 0.44%, b by 0.54% and c by 0.02%.", "The r²SCAN+rVV10 gap changes by −58 meV when squeezed and by +55 meV when stretched, so dE/d ln V is 2.83 eV and dE/dP is −75.3 meV per GPa.", "The least direct gap changes by −56 meV when squeezed and by +54 meV when stretched, so its dE/d ln V is 2.75 eV and its dE/dP is −73.2 meV per GPa.", "In this method a strain lowers the structure's energy, so it is mechanically unstable, and these results are for it with its symmetry kept."]}, "run_times": {"this_property": ["r²SCAN+rVV10 relaxation in a fixed cell, 6 runs (32 atoms, 96 k-points): from 23 s (3 steps) to 38 s (6 steps) on 16 vCPUs (AMD EPYC), summing to 3.0 min.", "r²SCAN+rVV10 single point with band energies, 3 runs (32 atoms, 36 k-points, bands at 28 k-points): 13 to 14 s each on 16 vCPUs (AMD EPYC), summing to 40 s.", "Together these used 58 vCPU-minutes."]}}